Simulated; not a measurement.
{"formula": "Cu2AlS3", "space_group": "Cc", "property": "band gap", "method": {"name": "HSE06, without phonons or spin–orbit coupling", "program": "dft", "known_error": "In our tests HSE06 closed several narrow gaps, of up to 0.3 eV, and an optical one of 0.75 eV. A zero can also be false where the real crystal has a lower symmetry."}, "notes": ["The calculation keeps the crystal's symmetry, so it could miss a gap that needs orbitals or charges to order, or atoms to pair."], "structure": {"cell": {"a": 6.46, "b": 11.163, "c": 6.399, "beta": 109.7}, "sites": [["Cu", "4a", 0, 0.083, 0], ["Cu", "4a", 0.0138, 0.249, 0.502], ["Al", "4a", 0.0166, 0.4147, 0.0103], ["S", "4a", 0.385, 0.0814, 0.1309], ["S", "4a", 0.3864, 0.2499, 0.6276], ["S", "4a", 0.386, 0.4155, 0.127]], "relaxed_in": "r²SCAN", "starting_structure": "a calculated one from the Alexandria database"}, "values": {"band_gap_eV": 0.0}, "ground_state": {"method": "r²SCAN", "program": "dft", "energy_above_hull_meV_per_atom": 3, "band_gap_eV": 0.0, "magnetic_order": "none"}, "run_times": {"this_property": ["HSE06 single point with band energies (12 atoms, 80 k-points, bands at 6 k-points): 2.4 min on 16 vCPUs (AMD EPYC).", "HSE06 single point (12 atoms, 80 k-points): 83 s on 16 vCPUs (AMD EPYC).", "Together these used 60 vCPU-minutes."]}}